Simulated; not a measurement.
{"formula": "CrO(PO4)", "space_group": "Pnma", "property": "relaxed structure and formation energy", "method": {"name": "r²SCAN+U (U = 1 eV on Cr)", "program": "dft", "known_error": "On oxides and halides with a U in our tests, it missed measured formation enthalpies by 0.03 eV per atom and volumes by 1% on average. Its competing phases and elements may have used any of our builds. Put on one zero, their energies agreed within 0.13 meV per atom in nine of ten, but about one magnetic run in fifty ended in another state."}, "notes": ["A learned potential took the relaxation's first steps, and DFT finished it. No distortion of lower symmetry was looked for, except any that an order of spins or orbitals brings, so the crystal may be unstable against one.", "The hull is built from a list of measured and predicted phases of these elements, in the same method. Most of those were relaxed by a learned potential and then loosely by DFT, which in a few left the potential's cell as it was.", "The energies of the metals with a U, and of O₂, F₂ and Cl₂, each have a shift that is fitted to measured formation enthalpies.", "A label such as O1 counts that element's sites, in the structure's order.", "The formation energy is relative to Cr's fitted energy, black P (measured enthalpies usually start from red P or else from white P, which lies higher) and O₂'s fitted energy.", "In our tests on oxides, the gap in r²SCAN with a U missed measured ones by 0.5 eV on average, and was about as often too wide as too narrow.", "r²SCAN+U can choose the wrong magnetic order, or give one to a crystal that really has none."], "caution": "Some of these results are doubtful; see the notes after them.", "structure": {"cell": {"a": 7.92, "b": 6.003, "c": 7.062}, "sites": [["Cr", "4c", 0.1891, 0.25, 0.2089], ["P", "4c", 0.3804, 0.25, 0.6081], ["O", "4c", 0.0514, 0.25, 0.9927], ["O", "4c", 0.2329, 0.25, 0.4685], ["O", "4c", 0.3688, 0.25, 0.1273], ["O", "8d", 0.1325, 0.5485, 0.2422]], "relaxed_in": "r²SCAN+U (U = 1 eV on Cr)", "before_relaxation": {"source": "a calculated one from the Alexandria database", "space_group": "Pnma", "cell": {"a": 8.169, "b": 6.092, "c": 7.254}, "sites": [["Cr", "4c", 0.1926, 0.25, 0.197], ["P", "4c", 0.3766, 0.25, 0.597], ["O", "4c", 0.0476, 0.25, 0.9926], ["O", "4c", 0.2382, 0.25, 0.4527], ["O", "4c", 0.3696, 0.25, 0.1108], ["O", "8d", 0.1413, 0.5505, 0.2289]]}}, "values": {"formation_energy_eV_per_atom": -2.084, "energy_above_hull_meV_per_atom": 32, "band_gap_eV": 1.72, "gap_is_direct": true, "least_direct_gap_eV": 1.72, "density_g_per_cm3": 3.22, "volume_Å3_per_atom": 11.99, "magnetic_order": "antiferromagnetic", "kind_of_order_is_decided_in_this_method": true, "net_moment_μB_per_formula_unit": 0.0, "dimensions_of_bonding": 3, "is_polar": false, "nearest_neighbours_Å": {"Cr–O": 1.53, "P–O": 1.53}, "neighbours": {"Cr": "5 O (1 at 1.53 and 4 at 1.86 to 1.88 Å) [CrO₅ square pyramid]", "P": "4 O (2 at 1.53 and 2 at 1.54 Å)", "O1": "1 P at 1.53 Å and 1 Cr at 1.88 Å (P–O–Cr 153°)", "O2": "1 P at 1.53 Å and 1 Cr at 1.87 Å (P–O–Cr 141°)", "O3": "1 Cr at 1.53 Å", "O4": "1 P at 1.54 Å and 1 Cr at 1.86 Å (P–O–Cr 134°)"}, "lowest_mixture_of_other_formulas": [{"formula": "CrPO4", "space_group": "Imma", "share_of_atoms": 0.857, "formation_energy_eV_per_atom": -2.47, "structure_is_from": "the Materials Project"}, {"formula": "O2", "share_of_atoms": 0.143}], "energy_above_that_mixture_meV_per_atom": 32}, "notes_on_the_results": {"notes": ["Through its 5 O, Cr shares corners with 4 P. Through its 4 O, P shares corners with 4 Cr.", "Another structure of this formula, one from the Materials Project in space group P4/n, lies 6 meV per atom below the crystal. That structure has a formation energy of −2.090 eV per atom and 11.5 Å³ per atom, and is listed with 14 atoms in its primitive cell. On its own mesh of k-points, that structure's gap is 1.9 eV in r²SCAN+U (a full calculation may find another magnetic order, and a gap that differs by about 1 eV).", "Occupations of the d shells' natural orbitals, out of 1 for each spin, with U = 1 eV on Cr: Cr, majority 0.97, 0.46, 0.44, 0.43, 0.35 and minority 0.39, 0.34, 0.33, 0.32, 0.17.", "The electrons with a U may settle in several states, and this is the lowest that a search found in this cell.", "The band gap is direct, at Γ."]}, "run_times": {"relaxation_and_ground_state": ["The learned potential PET-OMat, first guess at the structure, which DFT may not use (28 atoms): 11 s on 4 vCPUs (Intel Xeon).", "r²SCAN+U single point, 10 runs (28 atoms): from 12 s (36 k-points, light settings) to 47 s (36 k-points, spin-polarised, light settings) on 4 vCPUs (AMD EPYC), summing to 4.1 min.", "r²SCAN+U single point, 12 runs (spin-polarised): from 10 s (56 atoms, 18 k-points, light settings) to 34 s (28 atoms, 120 k-points) on 16 vCPUs (AMD EPYC), summing to 3.5 min.", "r²SCAN+U search for the lowest filling of the orbitals, 2 runs (28 atoms, 8 k-points, spin-polarised, light settings): 22 to 40 s each on 4 vCPUs (AMD EPYC).", "r²SCAN+U relaxation (28 atoms, 36 k-points, spin-polarised, 8 steps): 33 s on 16 vCPUs (AMD EPYC).", "r²SCAN+U single point with band energies, 2 runs (28 atoms, 120 k-points, spin-polarised): 36 s (bands at 4 k-points) and 49 s (bands at 55 k-points) on 16 vCPUs (AMD EPYC).", "Together these used 1.8 vCPU-hours."]}}